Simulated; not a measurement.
{"material": "VCoSi on AlGaN₂(0001)", "family": "contacts to nitride semiconductors", "design": {"semiconductor": "AlGaN2", "face": "(0001)", "contact": "VCoSi"}, "name": "VCoSi on AlGaN₂(0001)", "semiconductor": "AlGaN2", "semiconductor_face": "(0001)", "contact": "VCoSi", "contact_structure": "relaxed from COD 8102916", "contact_space_group": "Pnma", "spin": "none, so any magnetic order is left out", "terminating_element": null, "segregated_element": null, "method": "Periodic cells of alternating semiconductor and contact, each with two interfaces and its own orientation of the contact, which takes the strain. The learned potential PET-MAD chose each cell's endings and arrangement. Our DFT code then relaxed all but the semiconductor's middle in r²SCAN (PAW, 480 eV). A barrier joins r²SCAN's Fermi level to the bulk's HSE06 band edges through the electrostatic potential in that middle, with spin–orbit coupling in the valence edge. It is the named face's, and the interface energy is the mean of that face's and the opposite one's. The interface energy is against the bulk semiconductor and the strained contact, whose strain energy is the learned potential's, at the chemical potentials given, which are in the middle of any range that is left free, and against the pure element for any added atoms. That with no reservoir has each cell at the potentials that favour it least, of those that the two crystals allow with the difference between the two mixed elements held as given. A relaxation has settled once its forces are under 0.12 eV/Å and the next step promises under 0.03 eV, or once they are under 0.35 eV/Å and two steps have gained under 0.03 eV.", "check_against_measurements": {"summary": "This method failed its comparison with measurements on such contacts. Against published electron barriers of 13 contacts on GaN and AlN, it was 1.16 eV off (root mean square), though studies of n-type and p-type layers differ by more than that among themselves. Within one study, the difference between two contacts was 1.00 eV off, which is worse than the 0.42 eV of predicting none. AlGaN₂, BN, most compounds and interface energies are unchecked. That comparison came before the search was made to favour stoichiometric faces, and a rerun of most of its cases was still worse than predicting none. The calculated gaps of GaN and AlN are 3.15 and 5.61 eV, against a measured 3.43 (Liu et al., MRS Proceedings) and 6.02 (Physical Review B 82, 075208, 2010). So these values are this method's, and aren't known to be a real contact's.", "properties": {}}, "notes": ["with one cell, the barrier is that of the arrangement found, and another search could give a different one", "across this face the ordered alloy is a stack of pure planes, and each face is tried with only three of its four endings, so which parent compound's layer the contact meets, and a surplus of up to a plane, needn't be a preference", "on this polar face the barrier is rough, as the potential's slope in the semiconductor's middle is followed in a straight line to the face", "every interface is clean and at 0 K; the search lets the outer 3 to 4 Å of each crystal mix, which for a reactive metal can take up most or all of the contact, as that may be only 11 Å thick", "the search is short and can miss the lowest arrangement, and the barriers have no image lowering or band bending", "the k-mesh is shifted to leave out the zone's centre, so states at a band's very edge aren't sampled; a negative barrier means that the Fermi level lies in the band, and its size is rough", "VASP supplied the band edges' small steps from the k-mesh to the true extrema, and the spin–orbit shift", "the two mixed elements' chemical potentials differ as the energies of formation of AlN and GaN do, or as nearly as the contact allows", "in choosing the cells, any more or less N than a stoichiometric face has was priced at whichever end of the semiconductor's range of chemical potentials favours it least", "AlGaN₂ is an ordered crystal, which stands for the alloy with equal parts", "the search could add or remove outer atoms, so the element that meets the contact needn't be the one that usually ends this face"], "electron_barrier_eV": 1.58, "hole_barrier_eV": 2.61, "hse06_band_gap_eV": 4.18, "interface_energy_J_per_m2": 2.52, "interface_energy_with_no_reservoir_J_per_m2": 2.72, "values_are": "means over the cells", "cells_without_a_result": 0, "barrier_standard_error_eV": 0.27, "barrier_standard_error_is": "from the 0.27 eV by which such a contact's cells usually scatter", "chemical_potentials_against_the_elements_eV": {"Al": -2.6, "Ga": -0.65, "N": -0.65, "V": -0.55, "Co": -0.55, "Si": -0.55}, "cells": [{"contact_face": "(001)", "contact_strains_percent": [6.1, 3.3], "area_angstrom2": 68.5, "formula": "Al32Co24Ga40N73Si26V26", "electron_barrier_eV": 1.58, "hole_barrier_eV": 2.61, "interface_energy_J_per_m2": 2.52, "rough_electron_barrier_at_the_opposite_face_eV": 1.07, "k_mesh": [4, 4, 1], "largest_force_eV_per_angstrom": 0.037, "relaxation_settled": true, "thickest_mixed_layer_angstrom": 0.0, "contact_atoms": 76, "contact_atoms_over_3.6_angstrom_from_the_semiconductors": 49, "structure_from_the_learned_potential": {"lattice_angstrom": [[6.291, 0.0, 0.0], [0.0, 10.896, 0.0], [-2.613, 1.895, 37.277]], "species": ["V", "V", "V", "V", "V", "V", "Si", "Si", "Si", "Co", "Co", "Co", "Co", "Si", "Co", "Co", "V", "V", "Si", "Si", "V", "Si", "N", "N", "N", "N", "N", "N", "N", "N", "Ga", "Ga", "Ga", "Ga", "Ga", "Ga", "Ga", "Ga", "N", "N", "N", "N", "N", "N", "N", "N", "Al", "Al", "Al", "Al", "Al", "Al", "Al", "Al", "N", "N", "N", "N", "N", "N", "N", "N", "Ga", "Ga", "Ga", "Ga", "Ga", "Ga", "Ga", "Ga", "N", "N", "N", "N", "N", "N", "N", "N", "Al", "Al", "Al", "Al", "Al", "Al", "Al", "Al", "N", "N", "N", "N", "N", "N", "N", "N", "Ga", "Ga", "Ga", "Ga", "Ga", "Ga", "Ga", "Ga", "N", "N", "N", "N", "N", "N", "N", "N", "Al", "Al", "Al", "Al", "Al", "Al", "Al", "Al", "N", "N", "N", "N", "N", "N", "N", "N", "Ga", "Ga", "Ga", "Ga", "Ga", "Ga", "Ga", "Ga", "Al", "Al", "Al", "N", "N", "N", "N", "N", "N", "N", "Al", "Al", "N", "Al", "Al", "Al", "Ga", "Ga", "N", "N", "N", "N", "Ga", "N", "N", "N", "Ga", "Ga", "N", "Ga", "Ga", "Ga", "Si", "V", "N", "V", "V", "V", "V", "Si", "Si", "Si", "Co", "Co", "Co", "Co", "Co", "Co", "Si", "Si", "Si", "V", "V", "V", "V", "V", "V", "Si", "Si", "Si", "Co", "Co", "Co", "Co", "Co", "Co", "Si", "Si", "Si", "V", "V", "V", "V", "V", "V", "Si", "Si", "Si", "Co", "Co", "Co", "Co", "Co", "Co", "Si", "Si", "Si"], "cartesian_positions_angstrom": [[1.873, 8.135, -15.485], [1.854, 0.893, -15.418], [1.868, 4.494, -15.402], [5.055, 4.506, -14.326], [5.005, 0.848, -14.361], [5.198, 8.102, -14.361], [3.246, 6.277, -14.174], [3.195, 10.021, -14.174], [3.057, 2.725, -14.129], [0.959, 6.379, -13.735], [0.924, 9.875, -13.73], [0.556, 2.612, -13.466], [2.817, 8.143, -13.169], [0.41, 4.76, -12.399], [2.616, 0.862, -12.782], [2.836, 4.71, -12.614], [4.857, 9.375, -12.396], [4.741, 2.688, -12.367], [0.3, 0.569, -12.38], [0.766, 8.125, -12.36], [4.875, 6.698, -12.278], [2.034, 2.796, -11.892], [3.193, 5.451, -10.676], [3.142, 0.015, -10.646], [4.686, 8.161, -10.641], [0.003, 0.083, -10.616], [1.441, 8.179, -10.628], [6.273, 5.361, -10.634], [4.753, 2.701, -10.428], [1.654, 2.744, -10.205], [3.064, 7.282, -10.0], [1.593, 10.012, -9.966], [1.642, 4.636, -9.791], [4.684, 10.032, -9.869], [4.686, 4.531, -9.854], [0.025, 1.837, -9.741], [6.236, 7.238, -9.85], [3.232, 1.71, -9.739], [3.122, 7.27, -8.006], [1.568, 9.985, -7.971], [4.725, 9.984, -7.946], [1.577, 4.576, -7.87], [4.715, 4.547, -7.906], [0.01, 1.81, -7.836], [6.27, 7.245, -7.935], [3.175, 1.792, -7.823], [1.565, 8.175, -7.357], [3.151, 5.476, -7.308], [1.595, 2.733, -7.293], [4.692, 8.163, -7.352], [0.012, 10.881, -7.304], [6.282, 5.446, -7.29], [3.138, 10.872, -7.296], [4.728, 2.729, -7.267], [-0.001, -0.01, -5.433], [3.142, -0.016, -5.427], [1.579, 2.731, -5.421], [-0.004, 5.453, -5.424], [4.722, 2.732, -5.404], [3.149, 5.462, -5.435], [1.567, 8.169, -5.47], [4.709, 8.171, -5.469], [4.718, 9.98, -4.75], [1.569, 9.977, -4.748], [0.007, 1.815, -4.748], [4.716, 4.548, -4.74], [3.148, 1.811, -4.748], [1.576, 4.547, -4.748], [-0.006, 7.271, -4.759], [3.139, 7.273, -4.754], [4.718, 9.988, -2.798], [1.573, 9.988, -2.798], [0.0, 1.816, -2.798], [4.718, 4.54, -2.798], [3.145, 1.816, -2.798], [1.573, 4.54, -2.798], [0.0, 7.264, -2.798], [3.145, 7.264, -2.798], [0.0, 0.0, -2.226], [3.145, 0.0, -2.226], [1.573, 2.724, -2.226], [0.0, 5.448, -2.226], [4.718, 2.724, -2.226], [3.145, 5.448, -2.226], [1.573, 8.172, -2.226], [4.718, 8.172, -2.226], [0.0, 0.0, -0.334], [3.145, 0.0, -0.334], [1.573, 2.724, -0.334], [0.0, 5.448, -0.334], [4.718, 2.724, -0.334], [3.145, 5.448, -0.334], [1.573, 8.172, -0.334], [4.718, 8.172, -0.334], [4.718, 9.988, 0.334], [1.573, 9.988, 0.334], [0.0, 1.816, 0.334], [4.718, 4.54, 0.334], [3.145, 1.816, 0.334], [1.573, 4.54, 0.334], [0.0, 7.264, 0.334], [3.145, 7.264, 0.334], [4.718, 9.988, 2.3], [1.573, 9.988, 2.3], [0.0, 1.816, 2.3], [4.718, 4.54, 2.3], [3.145, 1.816, 2.3], [1.573, 4.54, 2.3], [0.0, 7.264, 2.3], [3.145, 7.264, 2.3], [0.0, 0.0, 2.872], [3.145, 0.0, 2.872], [1.573, 2.724, 2.872], [0.0, 5.448, 2.872], [4.718, 2.724, 2.872], [3.145, 5.448, 2.872], [1.573, 8.172, 2.872], [4.718, 8.172, 2.872], [0.0, -0.028, 4.77], [3.141, -0.014, 4.776], [1.576, 2.729, 4.766], [-0.004, 5.468, 4.77], [4.715, 2.729, 4.768], [3.138, 5.466, 4.77], [1.582, 8.172, 4.788], [4.717, 8.173, 4.787], [4.712, 9.984, 5.449], [1.575, 9.979, 5.457], [0.002, 1.793, 5.366], [4.711, 4.559, 5.393], [3.144, 1.8, 5.396], [1.567, 4.556, 5.397], [0.006, 7.284, 5.444], [3.151, 7.272, 5.462], [4.755, 2.721, 7.8], [3.14, 10.889, 8.009], [3.124, 5.429, 7.962], [1.551, 4.557, 7.369], [0.007, 1.775, 7.309], [4.704, 9.992, 7.44], [6.309, 7.295, 7.434], [1.576, 9.976, 7.463], [4.705, 4.561, 7.363], [3.146, 1.798, 7.381], [1.544, 2.718, 7.819], [-0.022, 5.478, 7.918], [3.165, 7.262, 7.474], [6.28, 10.891, 7.982], [4.744, 8.193, 8.03], [1.595, 8.167, 8.045], [4.735, 4.471, 10.417], [3.182, 1.982, 10.214], [1.522, 2.714, 9.688], [-0.061, 5.501, 9.833], [-0.026, 10.883, 9.896], [4.782, 8.215, 9.955], [3.264, 7.216, 10.572], [1.653, 8.151, 10.005], [4.824, 2.722, 9.654], [3.087, 5.373, 9.922], [0.03, 1.803, 10.516], [6.355, 7.258, 10.696], [3.118, 0.048, 10.002], [1.412, 4.468, 10.43], [1.521, 9.986, 10.63], [4.72, 10.017, 10.763], [4.57, 2.738, 12.522], [2.95, 4.745, 12.399], [4.105, 6.577, 12.304], [2.989, 0.714, 12.406], [5.315, 5.152, 13.035], [5.503, 0.53, 13.067], [5.202, 7.965, 13.154], [0.797, 2.794, 13.081], [1.096, 9.863, 13.198], [1.015, 6.561, 13.258], [3.345, 9.924, 13.789], [2.898, 2.779, 13.892], [3.17, 6.463, 13.938], [1.397, 0.9, 14.44], [1.354, 4.639, 14.449], [1.455, 8.233, 14.622], [3.744, 0.93, 14.936], [3.7, 4.594, 15.003], [3.744, 8.22, 15.151], [-0.711, 2.768, 15.127], [-0.664, 6.448, 15.273], [-0.628, 10.002, 15.218], [2.406, 2.755, 16.311], [2.378, 6.379, 16.393], [2.392, 10.071, 16.301], [0.564, 4.566, 16.578], [0.6, 8.215, 16.691], [0.57, 0.972, 16.562], [4.574, 4.568, 17.043], [4.615, 8.202, 17.142], [4.578, 0.963, 17.004], [0.006, 2.765, 17.784], [0.024, 6.366, 17.848], [0.029, 10.062, 17.809], [4.018, 2.764, 18.246], [4.032, 6.364, 18.278], [4.029, 10.058, 18.227], [2.177, 4.576, 18.561], [2.236, 8.204, 18.595], [2.188, 0.962, 18.536], [5.312, 4.567, 19.615], [5.364, 8.213, 19.576], [5.344, 0.958, 19.554], [0.854, 2.771, 19.887], [0.864, 6.377, 19.921], [0.893, 10.037, 19.875], [3.141, 2.782, 20.322], [3.153, 6.367, 20.344], [3.184, 10.033, 20.291], [1.41, 4.568, 21.118], [1.453, 8.207, 21.052], [1.439, 0.956, 21.052], [3.693, 4.573, 21.576], [3.734, 8.196, 21.487], [3.722, 0.966, 21.491]]}, "structure_relaxed_in_r2scan": {"lattice_angstrom": [[6.291, 0.0, 0.0], [0.0, 10.896, 0.0], [-2.638, 1.802, 37.346]], "species": ["V", "V", "V", "V", "V", "V", "Si", "Si", "Si", "Co", "Co", "Co", "Co", "Si", "Co", "Co", "V", "V", "Si", "Si", "V", "Si", "N", "N", "N", "N", "N", "N", "N", "N", "Ga", "Ga", "Ga", "Ga", "Ga", "Ga", "Ga", "Ga", "N", "N", "N", "N", "N", "N", "N", "N", "Al", "Al", "Al", "Al", "Al", "Al", "Al", "Al", "N", "N", "N", "N", "N", "N", "N", "N", "Ga", "Ga", "Ga", "Ga", "Ga", "Ga", "Ga", "Ga", "N", "N", "N", "N", "N", "N", "N", "N", "Al", "Al", "Al", "Al", "Al", "Al", "Al", "Al", "N", "N", "N", "N", "N", "N", "N", "N", "Ga", "Ga", "Ga", "Ga", "Ga", "Ga", "Ga", "Ga", "N", "N", "N", "N", "N", "N", "N", "N", "Al", "Al", "Al", "Al", "Al", "Al", "Al", "Al", "N", "N", "N", "N", "N", "N", "N", "N", "Ga", "Ga", "Ga", "Ga", "Ga", "Ga", "Ga", "Ga", "Al", "Al", "Al", "N", "N", "N", "N", "N", "N", "N", "Al", "Al", "N", "Al", "Al", "Al", "Ga", "Ga", "N", "N", "N", "N", "Ga", "N", "N", "N", "Ga", "Ga", "N", "Ga", "Ga", "Ga", "Si", "V", "N", "V", "V", "V", "V", "Si", "Si", "Si", "Co", "Co", "Co", "Co", "Co", "Co", "Si", "Si", "Si", "V", "V", "V", "V", "V", "V", "Si", "Si", "Si", "Co", "Co", "Co", "Co", "Co", "Co", "Si", "Si", "Si", "V", "V", "V", "V", "V", "V", "Si", "Si", "Si", "Co", "Co", "Co", "Co", "Co", "Co", "Si", "Si", "Si"], "cartesian_positions_angstrom": [[1.891, 8.123, -15.491], [1.833, 0.917, -15.388], [1.877, 4.568, -15.377], [5.045, 4.476, -14.332], [4.992, 0.891, -14.415], [5.173, 8.163, -14.465], [3.277, 6.322, -14.164], [3.208, 10.033, -14.168], [3.072, 2.763, -14.146], [0.962, 6.411, -13.763], [0.938, 9.898, -13.762], [0.611, 2.609, -13.527], [2.828, 8.168, -13.13], [0.401, 4.808, -12.412], [2.568, 0.919, -12.834], [2.8, 4.787, -12.567], [4.911, 9.35, -12.4], [4.808, 2.693, -12.437], [0.276, 0.571, -12.423], [0.772, 8.154, -12.396], [4.926, 6.909, -12.32], [2.045, 2.847, -11.912], [3.153, 5.447, -10.601], [3.151, 0.007, -10.591], [4.683, 8.157, -10.56], [0.005, 0.082, -10.618], [1.452, 8.185, -10.614], [6.283, 5.367, -10.604], [4.759, 2.708, -10.447], [1.664, 2.744, -10.212], [3.06, 7.271, -9.986], [1.589, 10.018, -9.975], [1.622, 4.627, -9.772], [4.687, 10.026, -9.869], [4.678, 4.532, -9.883], [0.025, 1.84, -9.772], [6.251, 7.226, -9.851], [3.249, 1.721, -9.763], [3.12, 7.268, -7.966], [1.566, 9.985, -7.951], [4.728, 9.986, -7.921], [1.57, 4.565, -7.837], [4.713, 4.544, -7.892], [0.01, 1.81, -7.839], [6.274, 7.242, -7.913], [3.177, 1.797, -7.818], [1.563, 8.175, -7.355], [3.151, 5.471, -7.313], [1.595, 2.726, -7.304], [4.694, 8.164, -7.358], [0.012, 10.883, -7.314], [6.276, 5.443, -7.291], [3.139, 10.876, -7.313], [4.729, 2.731, -7.283], [0.001, -0.007, -5.423], [3.143, -0.015, -5.422], [1.58, 2.727, -5.412], [-0.005, 5.452, -5.409], [4.725, 2.73, -5.4], [3.149, 5.459, -5.422], [1.566, 8.171, -5.451], [4.71, 8.17, -5.454], [4.718, 9.98, -4.76], [1.571, 9.98, -4.757], [0.007, 1.814, -4.756], [4.715, 4.546, -4.748], [3.15, 1.81, -4.759], [1.576, 4.545, -4.758], [-0.006, 7.27, -4.765], [3.14, 7.271, -4.763], [4.718, 9.988, -2.798], [1.573, 9.988, -2.798], [0.0, 1.816, -2.798], [4.718, 4.54, -2.798], [3.145, 1.816, -2.798], [1.573, 4.54, -2.798], [0.0, 7.264, -2.798], [3.145, 7.264, -2.798], [0.0, 0.0, -2.226], [3.145, 0.0, -2.226], [1.573, 2.724, -2.226], [0.0, 5.448, -2.226], [4.718, 2.724, -2.226], [3.145, 5.448, -2.226], [1.573, 8.172, -2.226], [4.718, 8.172, -2.226], [0.0, 0.0, -0.334], [3.145, 0.0, -0.334], [1.573, 2.724, -0.334], [0.0, 5.448, -0.334], [4.718, 2.724, -0.334], [3.145, 5.448, -0.334], [1.573, 8.172, -0.334], [4.718, 8.172, -0.334], [4.718, 9.988, 0.334], [1.573, 9.988, 0.334], [0.0, 1.816, 0.334], [4.718, 4.54, 0.334], [3.145, 1.816, 0.334], [1.573, 4.54, 0.334], [0.0, 7.264, 0.334], [3.145, 7.264, 0.334], [4.718, 9.988, 2.3], [1.573, 9.988, 2.3], [0.0, 1.816, 2.3], [4.718, 4.54, 2.3], [3.145, 1.816, 2.3], [1.573, 4.54, 2.3], [0.0, 7.264, 2.3], [3.145, 7.264, 2.3], [0.0, 0.0, 2.872], [3.145, 0.0, 2.872], [1.573, 2.724, 2.872], [0.0, 5.448, 2.872], [4.718, 2.724, 2.872], [3.145, 5.448, 2.872], [1.573, 8.172, 2.872], [4.718, 8.172, 2.872], [0.004, -0.018, 4.764], [3.142, -0.003, 4.766], [1.576, 2.732, 4.755], [-0.002, 5.47, 4.76], [4.715, 2.727, 4.759], [3.14, 5.466, 4.759], [1.583, 8.179, 4.773], [4.717, 8.18, 4.775], [4.712, 9.995, 5.454], [1.579, 9.985, 5.465], [0.005, 1.802, 5.39], [4.713, 4.557, 5.399], [3.141, 1.808, 5.419], [1.568, 4.555, 5.409], [0.006, 7.29, 5.444], [3.15, 7.275, 5.46], [4.747, 2.728, 7.85], [3.143, 10.907, 8.043], [3.132, 5.434, 7.964], [1.553, 4.56, 7.362], [0.008, 1.793, 7.324], [4.705, 10.009, 7.42], [6.306, 7.307, 7.409], [1.585, 9.983, 7.442], [4.709, 4.56, 7.346], [3.139, 1.814, 7.38], [1.545, 2.732, 7.893], [-0.022, 5.488, 7.927], [3.162, 7.267, 7.44], [6.29, 10.899, 7.991], [4.737, 8.207, 8.028], [1.595, 8.173, 8.054], [4.743, 4.495, 10.454], [3.178, 2.002, 10.332], [1.514, 2.746, 9.763], [-0.066, 5.535, 9.807], [0.01, 10.88, 9.873], [4.754, 8.243, 9.92], [3.269, 7.204, 10.566], [1.655, 8.14, 9.992], [4.811, 2.733, 9.692], [3.112, 5.385, 9.873], [0.008, 1.792, 10.572], [6.315, 7.297, 10.695], [3.119, 0.059, 9.986], [1.407, 4.541, 10.474], [1.544, 9.971, 10.649], [4.742, 10.042, 10.765], [4.642, 2.71, 12.677], [2.909, 4.666, 12.45], [4.089, 6.529, 12.298], [3.058, 0.623, 12.38], [5.37, 5.142, 13.0], [5.479, 0.418, 13.064], [5.21, 7.893, 13.11], [0.727, 2.713, 13.214], [1.092, 9.798, 13.235], [0.971, 6.499, 13.406], [3.325, 9.839, 13.825], [2.856, 2.71, 13.872], [3.135, 6.372, 13.916], [1.377, 0.826, 14.488], [1.345, 4.577, 14.539], [1.466, 8.195, 14.675], [3.722, 0.866, 14.94], [3.662, 4.507, 15.025], [3.751, 8.129, 15.152], [-0.741, 2.714, 15.261], [-0.721, 6.314, 15.375], [-0.636, 9.958, 15.269], [2.372, 2.667, 16.332], [2.362, 6.316, 16.392], [2.362, 10.004, 16.291], [0.573, 4.489, 16.668], [0.587, 8.141, 16.732], [0.568, 0.897, 16.622], [4.572, 4.494, 17.067], [4.61, 8.125, 17.149], [4.578, 0.883, 17.016], [-0.016, 2.687, 17.855], [-0.001, 6.294, 17.897], [0.009, 9.985, 17.855], [3.99, 2.682, 18.267], [4.008, 6.299, 18.302], [3.992, 9.974, 18.236], [2.179, 4.509, 18.645], [2.219, 8.107, 18.666], [2.181, 0.891, 18.601], [5.313, 4.486, 19.616], [5.346, 8.173, 19.601], [5.345, 0.851, 19.544], [0.83, 2.692, 19.97], [0.83, 6.319, 19.985], [0.883, 9.963, 19.939], [3.134, 2.722, 20.359], [3.14, 6.297, 20.389], [3.168, 9.96, 20.316], [1.408, 4.507, 21.175], [1.451, 8.135, 21.126], [1.452, 0.886, 21.126], [3.704, 4.512, 21.599], [3.716, 8.129, 21.53], [3.747, 0.893, 21.508]]}}], "notes_on_the_results": {"notes": ["the search could add or remove atoms at the chemical potentials given, as if from a reservoir, and the interface energy includes what that gained; had the two crystals been their only source, with pure elements left over or the alloy's proportions shifted, the same cells would give 2.72 J/m², or less if those elements reacted in turn"]}, "run_times": ["structure search with the learned potential PET-MAD (221 atoms): 1,175 s on 16 vCPUs (AMD EPYC).", "r²SCAN relaxation in our DFT code (221 atoms): 603 s on 16 vCPUs (AMD EPYC).", "r²SCAN single point in our DFT code (221 atoms): 5,874 s on 16 vCPUs (Intel Xeon)."]}